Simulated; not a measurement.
{"formula": "PbSnF6", "space_group": "R-3", "property": "relaxed structure and formation energy", "method": {"name": "r²SCAN", "program": "dft", "known_error": "On oxides and halides in our tests, it missed measured formation enthalpies by 0.07 eV per atom and volumes by 1% on average. Its competing phases and elements may have used any of our builds. Put on one zero, their energies agreed within 0.13 meV per atom in nine of ten, but about one magnetic run in fifty ended in another state."}, "notes": ["The values with spin–orbit coupling rest on a further run, with no atom moved. All the others leave it out. In our tests on four compounds of Pb, formation energies lay 0.12 eV per atom below measured enthalpies on average without the coupling, and 0.03 below with it.", "The hull is built from a list of measured and predicted phases of these elements, in the same method. Most of those were relaxed by a learned potential and then loosely by DFT, which in a few left the potential's cell as it was.", "Without spin–orbit coupling, which lowers free atoms of Tl, Pb, Bi and Po, the cohesive energy is too high.", "The formation energy is relative to fcc Pb, grey Sn and F₂ molecules.", "Without spin–orbit coupling, the gap in r²SCAN of a halide of Tl or Pb is typically about 10% too narrow.", "With spin–orbit coupling a gap in r²SCAN is usually too narrow, so it needn't be nearer the real one than the gap without."], "structure": {"cell": {"a": 5.508, "c": 15.808}, "sites": [["Pb", "3a", 0, 0, 0], ["Sn", "3b", 0, 0, 0.5], ["F", "18f", 0.0435, 0.3753, 0.2399]], "relaxed_in": "r²SCAN", "before_relaxation": {"source": "a calculated one, made by putting other elements into a structure from the Materials Project or the Crystallography Open Database and relaxing it with the learned potential PET-OMat", "space_group": "R-3", "cell": {"a": 5.99, "c": 15.614}, "sites": [["Pb", "3a", 0, 0, 0], ["Sn", "3b", 0, 0, 0.5], ["F", "18f", 0.0382, 0.4222, 0.241]]}}, "values": {"formation_energy_eV_per_atom": -2.679, "energy_above_hull_meV_per_atom": 16, "cohesive_energy_eV_per_atom": 4.1, "band_gap_eV": 5.04, "gap_is_direct": false, "least_direct_gap_eV": 5.27, "density_g_per_cm3": 5.28, "volume_Å3_per_atom": 17.31, "magnetic_order": "none", "formation_energy_with_spin_orbit_eV_per_atom": -2.626, "band_gap_with_spin_orbit_eV": 4.82, "least_direct_gap_with_spin_orbit_eV": 5.05, "dimensions_of_bonding": 3, "is_polar": false, "nearest_neighbours_Å": {"Sn–F": 1.98, "Pb–F": 2.46}, "neighbours": {"Pb": "6 F at 2.46 Å [PbF₆ octahedron]", "Sn": "6 F at 1.98 Å [SnF₆ octahedron]", "F": "1 Sn at 1.98 Å and 1 Pb at 2.46 Å (Sn–F–Pb 137°)"}, "lowest_mixture_of_other_formulas": [{"formula": "Pb2SnF8", "space_group": "C2/m", "share_of_atoms": 0.688, "formation_energy_eV_per_atom": -2.663, "structure_is_from": "Alexandria"}, {"formula": "SnF4", "space_group": "I4/mmm", "share_of_atoms": 0.312, "formation_energy_eV_per_atom": -2.623, "structure_is_from": "the Materials Project"}], "energy_above_that_mixture_meV_per_atom": -29}, "notes_on_the_results": {"notes": ["DFT reaches this structure both by itself and after a learned potential has taken the relaxation's first steps. No distortion of lower symmetry was looked for, except any that an order of spins or orbitals brings, so the crystal may be unstable against one.", "Through its 6 F, Pb shares corners with 6 Sn. Through its 6 F, Sn shares corners with 6 Pb.", "The crystal lies 16 meV per atom above another structure of this formula, one from our own calculations in space group P-1. That structure has a formation energy of −2.695 eV per atom and 14.9 Å³ per atom, and is listed with 16 atoms in its primitive cell. On its own mesh of k-points, that structure's gap is 4.9 eV in r²SCAN.", "No moments survive from a start with parallel spins.", "The band gap is indirect, from the zone-boundary point k = (0, 0.5, 1) to the zone-boundary point k = (0, 0, 1.5). The least direct gap lies at the zone-boundary point k = (0, 0, 1.5). Here k is in the reciprocal axes of the conventional cell."]}, "run_times": {"relaxation_and_ground_state": ["The learned potential PET-MAD, first guess at the structure, which DFT may not use (8 atoms): 11 s on 4 vCPUs (AMD EPYC).", "r²SCAN single point, 4 runs (8 atoms): from 5 s (50 k-points) to 15 s (320 k-points) on 4 vCPUs (Intel Xeon), summing to 32 s.", "r²SCAN relaxation, 4 runs (8 atoms): from 7 s (50 k-points, 4 steps) to 11 s (4×4×4 k-mesh, 9 steps) on 4 vCPUs (Intel Xeon), summing to 36 s.", "r²SCAN single point with band energies, 2 runs (8 atoms, 4×4×4 k-mesh): 8 s (bands at 32 k-points) and 17 s (bands at 89 k-points) on 4 vCPUs (Intel Xeon).", "r²SCAN+SOC single point with band energies (8 atoms, 50 k-points, bands at 9 k-points): 12 s on 4 vCPUs (Intel Xeon).", "r²SCAN+SOC single point with band energies (8 atoms, 50 k-points, with a search for the band edges over many further k-points): 4 s on 16 vCPUs (AMD EPYC).", "Together these used 8.8 vCPU-minutes."]}}